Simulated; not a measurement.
{"title": "Selective deposition: a molecule's loss from a full layer of nPrCOOH [butanoic acid] on amorphous SiO₂ with 4.1 OH per nm², by heat", "notation": "A star marks what is bound to the surface. Where an atom or a bond is called the face's, it may be the layer's.", "scope": "Only a few sorts of loss were searched, and “the by-product” is whatever leaves the layer. The molecule's going back as it came isn't among them. A step that takes a proton of the face's was tried only for a molecule with one nearby. No other isomer of what leaves was searched.", "series": [{"series": "Selective deposition: a molecule's loss from a layer of nPrCOOH [butanoic acid] on each surface, by heat", "what_changes": "the surface"}, {"series": "Selective deposition: a molecule's loss from a layer of each inhibitor on amorphous SiO₂ with 4.1 OH per nm², by heat", "what_changes": "the inhibitor"}], "method": {"slab": "The slab was cut from a glass that the learned potential PET-MAD-S 1.6 quenched from the melt, and that r²SCAN+rVV10 relaxed to zero stress. Its lower part is held, and the cut bonds there are capped with H or OH. That potential chose which silanols to condense, and annealed the top, and r²SCAN+rVV10 then chose among several forms. It carries a layer of C₄H₇O₂ from nPrCOOH, held by O–Si bonds, in place of some of the face's OH (nPrCOOH + OH* → C₄H₇O₂* + H₂O), with 5 in the cell, or 3.4 per nm². Learned potentials proposed that packing, and it's full by our own criterion. For each sort of loss up to three molecules were tried, from the half that the potential finds better held (or the nearest pairs, for a disulfide), and the easiest is given. A weaker one may go sooner, and the last ones later. For this record DFT relaxed all but the 34 held atoms of the slab's 156 (Si₂₉C₂₀H₄₂O₆₅), in a periodic cell of 12.05 by 12.04 Å at 91° (1.45 nm²) that is 32.5 Å high.", "dft": "Plane-wave PAW DFT, with a cutoff of 540 eV (around which the plane waves fade out), the Γ point alone, Gaussian smearing of 0.01 eV and a dipole correction. Each gas is one molecule in a box, at the same cutoff. Structures were converged on r²SCAN+rVV10's own forces, to 0.03 eV/Å unless a doubt says otherwise, by our optimiser, in which a learned potential only chooses the next point. Each energy is then a single point with a search for lower electronic states, magnetic ones included. The values in HSE06-D3(BJ), optB88-vdW, rev-vdW-DF2 and ωB97M-V are such single points on r²SCAN+rVV10's structures, and not those methods' own minima or saddles.", "search_for_reactions": "The sorts of reaction were chosen by rule, from the molecule's groups and the face's sites. Each was searched with the potential PET-MAD (PET-MAD-S 1.6, learned from r²SCAN without spin), with D3(BJ) added, from many conformers at a few sites of each kind, by climbing from half-made bonds and by driving them. DFT followed the likeliest paths of the likeliest sorts, going by their tops and by how firmly their products are held. A product is its own path's, where one was joined, and a lower one may lie at another site. A saddle has a negative curvature in DFT, and was followed down on both sides. No barrier was searched for between the layer and a path's own start. A lower path, or another reaction altogether, may exist.", "warnings": "The optimiser's points go through the program's interface for dynamics, which can warn of a trajectory's energy whenever the search jumps to an unrelated structure. A real change of electronic state at a given structure shows against its single point, and is then listed as a doubt.", "states": "All of these are r²SCAN+rVV10's, unless a key names another method. An atom's number is its place in the cell, and a bonded neighbour is any atom within about 1.3 times the sum of the covalent radii, which at a saddle can be a mere contact. Energies count from the surface before the step, with any arriving gas far away. An imaginary wavenumber is from DFT's curvature along a direction that the optimiser's model gave, so its size is a lower limit. A slab's gap and edges are those of the whole thin slab at its k-points, surface states and underside included, so they aren't the material's own. Where a molecule has no bound empty level, its LUMO is a state of its box. The dipole is the whole cell's, and is positive where its positive end is on top. Positions are those of the molecule and the atoms that hold it, with the vacuum along +z."}, "known_errors": ["This method's transition states missed our check against measurements: r²SCAN+rVV10 put 18 of 19, mostly of small molecules on silicon and metals, lower against the gas than experiments do, and was off by 0.38 eV on average (76% of their mean size, or 3.7 decades in a rate at 250 °C), and rev-vdW-DF2 by 0.30 eV (59%). A second check judged r²SCAN+rVV10's mean errors by pass marks that we fixed beforehand. Its measurements are mostly of small molecules, and its desorptions mostly of weakly bound ones, near 200 K. The 55 free-energy barriers to desorption from metals were 22% off, mostly too high, which passes, but is no better than guessing one value for all (rev-vdW-DF2 was 30% off, mostly too low, and misses). Without Au and Ag r²SCAN+rVV10's error is 32%, which would miss. The 31 on bare oxides and graphite were 18% off, which passes (rev-vdW-DF2 was 29% off, and misses). The 20 prefactors of desorption were 1.5 decades off, mostly too high, which only just passes, but is no better than guessing one value for all. The 16 free-energy barriers to a first reaction on metals were 26% off, mostly too low, which misses (rev-vdW-DF2 was 26% off, mostly too low, and misses). The 14 free-energy barriers to a layer's decomposition on metals were 51% off, mostly too high, which misses, and is no better than guessing one value for all (rev-vdW-DF2 was 50% off, and misses). The worst was four times too high, in a perfect layer that left its fragments no free site, and 3 more layers gave no value. The 10 chances that a precursor reacts at a collision were 4.2 decades off, too high in 8, which misses, and is no better than guessing one value for all (rev-vdW-DF2 was 4.0 decades off, too high in 8, and misses). About half of those references are our estimates from the dose that saturates a face, whereas the calculation is for its best site. The 12 chances that H₂ or CH₄ reacts at a collision with a metal were 1.6 decades off, too high in 12, which passes (rev-vdW-DF2 was 1.0 decades off, too high in 10, and passes). The 43 full layers' densities were 27% off, which misses. On metals the outcome was right for 42 of 43 molecules that react on heating, and 18 of 27 that leave whole, which misses. Another 5 of its slowest cases hadn't ended. No rate was checked for a precursor of Mo, Ru or Hf, on a native oxide, or for any precursor on a layer.", "Outside the rates, energies are electronic ones, extrapolated to no smearing, with no zero-point, thermal or entropy terms and no spin–orbit coupling. They hold for this slab and coverage, and the slab's size wasn't varied for this case.", "The layer is one small, perfect patch, and its neighbours' rearranging adds noise to every energy. A molecule beside a gap, a step or an earlier loss may go much sooner. One that has made further bonds to the face or to its neighbours, which this layer leaves out, may go much later.", "These are calculated steps on ideal slabs, and no forecast of whether or where a film grows, even where the methods agree. A rule that we built on such steps called 22 of 50 published cases of selective deposition rightly (44%), where always saying “no selectivity” gets 25.", "The SiO₂ slab isn't in its lowest form. The values here count from the slab as it was prepared, unless they say otherwise."], "doubts": ["This is one patch of 1.5 nm² of one glass, whose sites differ from each other and from other patches'. It has strained small rings, and hollows about 5 Å deep.", "The step C₄H₇O₂* + H* → nPrCOOH uses up a cell's 1 remaining acidic H, so by itself it can take at most 1 of its 5 molecules, and only thins the layer.", "The step C₄H₇O₂* + H* → C₃H₈ + CO₂* uses up a cell's 1 remaining acidic H, so by itself it can take at most 1 of its 5 molecules, and only thins the layer.", "Some of these results are doubtful; see the notes after them."], "reactions": [{"sort": "loss of its tail with a proton of the face's", "equation": "C₄H₇O₂* + H* → C₃H₈ + CO₂*", "reacting_bonds": {"where_the_path's_search_began": "with the proton of an OH bonded to one Si, for the third molecule that was tried", "bonds_to_form": ["H91–C107"], "bonds_to_break": ["C108–C107", "O90–H91"], "pairs_that_the_search_drew_together": ["C108–O90"]}, "outcome": "One saddle was found on the path.", "doubts": ["Some of these results are doubtful; see the notes after them."], "values": [{"quantity": "energy of the highest saddle, from the surface before it", "eV": {"r²SCAN+rVV10": 3.54, "HSE06-D3(BJ)": 3.82, "optB88-vdW": 3.34, "rev-vdW-DF2": 3.42, "ωB97M-V": 3.82}, "agreement": "The slab's 5 methods with dispersion agree on the sign, and span 0.48 eV, or 14% of r²SCAN+rVV10's value."}, {"quantity": "energy of the path's last minimum, from the surface before it. It lies near or above the products apart, and no barrier between the two is known", "eV": {"r²SCAN+rVV10": 2.78, "HSE06-D3(BJ)": 2.99, "optB88-vdW": 2.52, "rev-vdW-DF2": 2.71, "ωB97M-V": 2.73}, "agreement": "The slab's 5 methods with dispersion agree on the sign, and span 0.47 eV, or 17% of r²SCAN+rVV10's value."}, {"quantity": "reaction energy with the by-product in the gas, from the surface before it", "eV": {"r²SCAN+rVV10": 1.91, "HSE06-D3(BJ)": 1.92, "optB88-vdW": 1.98, "rev-vdW-DF2": 1.82, "ωB97M-V": 1.94}, "agreement": "The slab's 5 methods with dispersion agree on the sign, and span 0.16 eV, or 8% of r²SCAN+rVV10's value."}], "states": [{"state": "the path's start", "is": "a minimum", "energy_eV": 0.45, "lengths_Å": {"H91–C107": 4.19, "C108–C107": 1.5, "O90–H91": 0.97, "C108–O90": 3.13}}, {"state": "the saddle", "is": "a saddle", "energy_eV": 3.54, "lengths_Å": {"H91–C107": 1.23, "C108–C107": 2.04, "O90–H91": 1.52, "C108–O90": 2.68}, "angles_deg": {"C108–C107–H91": 59, "O90–H91–C107": 161}, "imaginary_wavenumber_per_cm": 646, "bonded_neighbours_Å": {"O90": "Si72 1.55", "H91": "C107 1.23", "C107": "H117 1.09, H116 1.09, H91 1.23, C106 1.55", "C108": "O110 1.17, O109 1.25"}, "bader_charges_e": {"O90": -1.52, "H91": 0.3, "C107": -0.21, "C108": 2.09}, "gap_eV": {"r²SCAN+rVV10": 4.46, "HSE06-D3(BJ)": 5.7}, "dipole_e_Å": -0.1}, {"state": "the path's end", "is": "a minimum", "energy_eV": 2.78, "lengths_Å": {"H91–C107": 1.09, "C108–C107": 3.14, "O90–H91": 2.47, "C108–O90": 2.75}, "bonded_neighbours_Å": {"O90": "Si72 1.52", "H91": "C107 1.09", "C107": "H117 1.09, H91 1.09, H116 1.10, C106 1.52", "C108": "O110 1.14, O109 1.18"}, "bader_charges_e": {"O90": -1.56, "H91": 0.01, "C107": 0.04, "C108": 2.38}, "gap_eV": {"r²SCAN+rVV10": 4.95, "HSE06-D3(BJ)": 6.25}, "dipole_e_Å": -0.04}, {"state": "the surface after the step", "is": "a minimum", "lengths_Å": {"C108–O90": 1.38}, "bonded_neighbours_Å": {"O90": "C108 1.38, Si72 1.67", "C108": "O110 1.18, O109 1.37, O90 1.38, Si72 2.14"}, "bader_charges_e": {"O90": -1.34, "C108": 2.23}, "gap_eV": {"r²SCAN+rVV10": 5.22, "HSE06-D3(BJ)": 6.4}, "band_edges_from_the_vacuum_eV": {"r²SCAN+rVV10": {"highest_filled": -6.69, "lowest_empty": -1.47}, "HSE06-D3(BJ)": {"highest_filled": -7.6, "lowest_empty": -1.21}}, "dipole_e_Å": -0.14, "other_bonds_since_the_reactants": "Si72–C108 formed"}, {"state": "the leaving gas", "is": "a molecule of C₃H₈", "lengths_Å": {"H91–C107": 1.09}, "bonded_neighbours_Å": {"H91": "C107 1.09", "C107": "H116 1.09, H117 1.09, H91 1.09, C106 1.52"}, "bader_charges_e": {"H91": -0.02, "C107": 0.05}, "homo_lumo_gap_eV": {"r²SCAN+rVV10": 7.94, "HSE06-D3(BJ)": 8.33}}], "positions_Å": {"the saddle": "Si72 8.13 6.12 14.71; O90 7.32 5.19 15.63; H91 5.98 5.91 15.56; C105 4.38 3.81 14.93; C106 4.69 5.10 14.20; C107 4.87 6.29 15.17; C108 6.26 7.64 15.80; O109 7.29 7.65 15.09; O110 5.76 8.25 16.66; H111 4.33 2.97 14.23; H112 5.16 3.58 15.67; H113 3.42 3.86 15.44; H114 3.87 5.36 13.52; H115 5.58 4.99 13.58; H116 4.64 7.21 14.62; H117 4.22 6.26 16.04", "the surface after the step": "Si72 8.18 6.31 14.67; O90 7.15 5.42 15.64; C108 6.48 6.60 15.94; O109 7.20 7.54 15.27; O110 5.52 6.73 16.63"}, "notes_on_the_results": {"doubts": ["The path's start lies 0.45 eV above the surface before the step. No path up to it was converged, so a higher saddle may lie there."]}}, {"sort": "leaving with a proton of the face's", "equation": "C₄H₇O₂* + H* → nPrCOOH", "reacting_bonds": {"where_the_product's_search_began": "with the proton of an OH bonded to one Si, for the third molecule that was tried", "bonds_to_form": ["H91–O109"], "bonds_to_break": ["O90–H91", "O109–Si72"]}, "outcome": "No path for this step was found, so the barrier is unknown. The search ended thus: “The path has a hump, at which no saddle was found.” The product is the lowest that a separate search with the potential found, relaxed by DFT.", "values": [{"quantity": "reaction energy with the by-product in the gas, from the surface before it", "eV": {"r²SCAN+rVV10": 1.61, "HSE06-D3(BJ)": 1.6, "optB88-vdW": 1.68, "rev-vdW-DF2": 1.42, "ωB97M-V": 1.64}, "agreement": "The slab's 5 methods with dispersion agree on the sign, and span 0.26 eV, or 16% of r²SCAN+rVV10's value."}], "states": [{"state": "the surface after the step", "is": "a minimum", "bonded_neighbours_Å": {"Si72": "O90 1.59, O60 1.61, O70 1.62, O136 1.72", "O90": "Si72 1.59, Si74 1.79"}, "bader_charges_e": {"Si72": 3.34, "O90": -1.65}, "gap_eV": {"r²SCAN+rVV10": 3.66, "HSE06-D3(BJ)": 5.0}, "band_edges_from_the_vacuum_eV": {"r²SCAN+rVV10": {"highest_filled": -6.28, "lowest_empty": -2.62}, "HSE06-D3(BJ)": {"highest_filled": -7.18, "lowest_empty": -2.18}}, "dipole_e_Å": 0.23, "other_bonds_since_the_reactants": "Si72–O136 and Si74–O90 formed"}]}], "notes_on_the_results": {"doubts": ["The layer is crowded, in that its weakest molecule gains 0.3 eV less than a lone one in r²SCAN+rVV10. Any one molecule's loss can relieve that, so a fast loss may only thin the layer."]}, "run_times": ["r²SCAN+rVV10 relaxation, with the learned potential PET-MAD choosing the steps, 4 runs (142 to 156 atoms): 71 to 163 s each on 16 vCPUs (AMD EPYC, Intel Xeon).", "r²SCAN+rVV10 single point, with a search for lower electronic states, 9 runs (142 to 156 atoms): 67 to 281 s each on 16 vCPUs (AMD EPYC, Intel Xeon).", "search for the step's paths with the learned potential PET-MAD and D3(BJ), 2 runs (156 atoms): 4,263 to 6,781 s each on 32 vCPUs (AMD EPYC).", "r²SCAN+rVV10 search for saddles and their ends in the DFT code, with the learned potential PET-MAD choosing the steps, 2 runs (156 atoms): 2,329 to 3,468 s each on 16 vCPUs (AMD EPYC, Intel Xeon).", "search for the lowest product with the learned potential PET-MAD and D3(BJ) (156 atoms): 994 s on 32 vCPUs (AMD EPYC).", "r²SCAN+rVV10 relaxation of a molecule in the DFT code, with the learned potential PET-MAD choosing the steps, 2 runs (11 to 14 atoms): 39 to 97 s each on 8 vCPUs (AMD EPYC, Intel Xeon).", "r²SCAN+rVV10 single point of a molecule in the DFT code, with a search for lower electronic states, 2 runs (11 to 14 atoms): 40 to 76 s each on 8 vCPUs (AMD EPYC, Intel Xeon).", "rev-vdW-DF2 single point of a molecule in the DFT code, with a search for lower electronic states, 2 runs (11 to 14 atoms): 35 to 47 s each on 8 vCPUs (Intel Xeon).", "optB88-vdW single point of a molecule in the DFT code, with a search for lower electronic states, 2 runs (11 to 14 atoms): 30 to 35 s each on 8 vCPUs (AMD EPYC, Intel Xeon).", "HSE06-D3(BJ) single point of a molecule in the DFT code, with a search for lower electronic states, 2 runs (11 to 14 atoms): 34 to 35 s each on 8 vCPUs (AMD EPYC, Intel Xeon).", "ωB97M-V single point of a molecule in the DFT code, with a search for lower electronic states, 2 runs (11 to 14 atoms): 95 to 181 s each on 8 vCPUs (Intel Xeon).", "rev-vdW-DF2 single point, with a search for lower electronic states, 2 runs (142 to 156 atoms): 51 to 62 s each on 16 vCPUs (AMD EPYC, Intel Xeon).", "optB88-vdW single point, with a search for lower electronic states, 2 runs (142 to 156 atoms): 71 to 130 s each on 16 vCPUs (Intel Xeon).", "HSE06-D3(BJ) single point, with a search for lower electronic states, 2 runs (142 to 156 atoms): 182 to 262 s each on 16 vCPUs (AMD EPYC, Intel Xeon).", "ωB97M-V single point, with a search for lower electronic states, 2 runs (142 to 156 atoms): 2,257 to 3,039 s each on 16 vCPUs (Intel Xeon).", "rev-vdW-DF2 single points on 3 structures in the DFT code, with a search for lower electronic states (156 atoms): 333 s on 16 vCPUs (Intel Xeon).", "optB88-vdW single points on 3 structures in the DFT code, with a search for lower electronic states (156 atoms): 480 s on 16 vCPUs (Intel Xeon).", "HSE06-D3(BJ) single points on 3 structures in the DFT code, with a search for lower electronic states (156 atoms): 595 s on 16 vCPUs (AMD EPYC).", "ωB97M-V single points on 3 structures in the DFT code, with a search for lower electronic states (156 atoms): 2,071 s on 16 vCPUs (AMD EPYC).", "r²SCAN+rVV10 force constants by finite differences in the DFT code, 3 runs (142 to 156 atoms): 351 to 1,913 s each on 16 vCPUs (Intel Xeon).", "r²SCAN+rVV10 force constants by finite differences in the DFT code (14 atoms): 914 s on 8 vCPUs (Intel Xeon)."]}